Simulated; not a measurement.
{"formula": "Cs2SbI5", "space_group": "I4mm", "property": "refractive index and optical absorption", "method": {"name": "r²SCAN+rVV10 by independent particles, moved to HSE06's gap, without excitons, local fields, phonons or spin–orbit coupling", "program": "dft", "known_error": "In our tests on 54 crystals with direct gaps over 1.2 eV, it missed the refractive index measured below the gap by 3% on average, while Abbe numbers were about a quarter too high, and absorption near the edge was often only half the measured."}, "notes": ["The onsets share the error of HSE06's gap. In our tests on 31 oxides and halides of Zn, Cd, Ga, In, Ge, Sn or Sb, HSE06's gap was nearly always narrower than the measured one, by 0.55 eV on average.", "Coordinates of k are in the reciprocal axes of the conventional cell.", "The remaining notes are on the crystal's structure and ground state.", "The gap of a halide in r²SCAN+rVV10 is typically 25 to 35% too narrow, by our tests.", "With spin–orbit coupling a gap in r²SCAN+rVV10 is usually too narrow, so it needn't be nearer the real one than the gap without."], "caution": "Some of these results are doubtful; see the notes after them.", "structure": {"cell": {"a": 8.641, "c": 10.438}, "sites": [["Cs", "4b", 0, 0.5, 0], ["Sb", "2a", 0, 0, 0.2492], ["I", "2a", 0, 0, 0.9869], ["I", "8c", 0.2474, 0.2474, 0.2494]], "relaxed_in": "r²SCAN+rVV10", "starting_structure": "a calculated one from the Alexandria database"}, "values": {"refractive_index_at_long_wavelengths": 2.12, "electronic_permittivity": 4.5, "refractive_index_at_589_nm": 2.3, "refractive_index_at_589_nm_by_polarisation": {"across c": 2.42, "along c": 2.06}, "birefringence_at_long_wavelengths": 0.239, "birefringence_at_589_nm": 0.357, "abbe_number": 6.2, "onset_of_direct_absorption_at_1_per_μm_eV": 2.9, "onset_above_band_gap_eV": 0.27, "onset_of_direct_absorption_at_10_per_μm_eV": 2.95, "direct_absorption_at_589_nm_per_μm": 0, "efficiency_of_an_ideal_solar_cell_0.5_μm_thick_by_direct_absorption_percent": 5.2}, "ground_state": {"method": "r²SCAN+rVV10", "program": "dft", "energy_above_hull_meV_per_atom": 43, "magnetic_order": "none"}, "notes_on_the_results": {"notes": ["Every transition is moved up by 0.47 eV, which makes the least direct gap 2.90 eV, as in HSE06. The band gap in HSE06 is 2.63 eV, and without phonons nothing is absorbed between the two.", "The transition across r²SCAN+rVV10's least direct gap, at the zone-boundary point k = (0.5, 0, 0.5), is allowed: its Kane energy 2|p|²/m is 1.61 eV, as a mean over polarisations (2.4 across c and 0.06 along c).", "The polarisations' onsets lie close together: their spread, from where one reaches 1 per μm to where all do, is 0.05 eV.", "Up to 10 eV, the mean ε₂, smoothed by 0.1 eV, has peaks of 3.6 at 3.1 eV, 6.9 at 4.0 eV and 5.2 at 7.3 eV.", "Sunlight (AM1.5G) offers 4.7 mA/cm² above the band gap of 2.63 eV, of which a film 500 nm thick on a mirror, with no reflection at its front, absorbs 2.5 by direct transitions. With only the radiative loss of a perfect absorber with that gap, a film's efficiency would be 5.2%.", "Spin–orbit coupling, which is left out, narrows the least direct gap by 0.22 eV, and may move the onsets by as much. The Abbe number would be lower, with the edge so near to blue light."]}, "run_times": {"this_property": ["HSE06 single point with band energies (8 atoms, 3×3×3 k-mesh, bands at 4 k-points): 28 s on 16 vCPUs (Intel Xeon).", "r²SCAN+rVV10 single point with independent-particle optics (8 atoms, 75 k-points, 123 bands, k·p interpolation between the k-points): 53 s on 4 vCPUs (Intel Xeon).", "r²SCAN+rVV10 single point with independent-particle optics (8 atoms, 75 k-points, 1 k-point for the optics, 20 empty bands): 40 s on 4 vCPUs (Intel Xeon).", "Together these used 14 vCPU-minutes."]}}